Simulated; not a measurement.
{"formula": "Cs2K2Cd3O5", "space_group": "P-1", "property": "spin–orbit splittings at the band edges", "method": {"name": "r²SCAN with spin–orbit coupling", "program": "dft", "known_error": "In our tests on 11 semiconductors with no atom heavier than tellurium, r²SCAN's split-off energies were typically 5% under the measured ones (in Carrier and Wei, arXiv:cond-mat/0403409), while its gaps are usually too narrow, and its spin splittings have had only one test against measurement (Sakano et al., arXiv:1205.3005)."}, "notes": ["The bands, and so the gap, were made self-consistent with spin–orbit coupling, with no atom moved.", "The crystal has an inversion, which with time reversal keeps every level twofold, so no band's spins are split.", "The remaining notes are on the crystal's structure and ground state.", "The gap of an oxide of Zn, Cd, In or tetravalent Sn in r²SCAN is often half the real one."], "structure": {"cell": {"a": 6.581, "b": 9.202, "c": 9.448, "alpha": 65.91, "beta": 73.74, "gamma": 71.68}, "sites": [["Cs", "2i", 0.0523, 0.0799, 0.1504], ["Cs", "2i", 0.3922, 0.2099, 0.7483], ["K", "2i", 0.0547, 0.4498, 0.1957], ["K", "2i", 0.2426, 0.0696, 0.4783], ["Cd", "2i", 0.123, 0.642, 0.4077], ["Cd", "2i", 0.4026, 0.6829, 0.9955], ["Cd", "2i", 0.4341, 0.6682, 0.6713], ["O", "2i", 0.1121, 0.7532, 0.1554], ["O", "2i", 0.1824, 0.7796, 0.5236], ["O", "2i", 0.2315, 0.3775, 0.4607], ["O", "2i", 0.3184, 0.4982, 0.907], ["O", "2i", 0.4332, 0.8657, 0.7589]], "relaxed_in": "r²SCAN", "starting_structure": "a calculated one from the Materials Project"}, "values": {"r²SCAN_gap_without_the_coupling_eV": 1.75, "r²SCAN_gap_with_the_coupling_eV": 1.75, "valence_top_at": "Γ", "conduction_bottom_at": "Γ", "valence_spin_splitting_meV": 0, "valence_spin_splitting_coefficient_α_eV_Å": 0, "conduction_spin_splitting_meV": 0, "conduction_spin_splitting_coefficient_α_eV_Å": 0}, "ground_state": {"method": "r²SCAN", "program": "dft", "energy_above_hull_meV_per_atom": 0, "magnetic_order": "none"}, "notes_on_the_results": {"notes": ["Without the coupling, neither edge is a threefold level that lies clear of the other bands, so no split-off energy is given."]}, "run_times": {"this_property": ["r²SCAN+SOC single point with band energies (24 atoms, 24 k-points, with a search for the band edges over many further k-points): 51 s on 16 vCPUs (AMD EPYC)."]}}